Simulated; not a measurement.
{"formula": "CaSc2Ga6", "space_group": "Immm", "property": "electric field gradients and quadrupole couplings", "method": {"name": "r²SCAN", "program": "dft", "known_error": "In our tests on 74 crystals, 83 quadrupole couplings of various elements lay typically 10% from the measured ones, and within 25% four times in five, though small ones can be far off."}, "notes": ["The gradients are for atoms at rest. Vzz is the tensor's principal value of largest size. A coupling is the size of eQVzz/h, for the isotope's tabulated quadrupole moment Q (Stone, IAEA, INDC(NDS)-0833, 2021). A site's number counts its element's sites in the structure's order."], "caution": "Some of these results are doubtful; see the notes after them.", "values": {"sites": {"Ca": {"Vzz_1e21_V_per_m2": 3.72, "asymmetry": 0.71, "isotope": "43Ca", "quadrupole_coupling_size_MHz": 3.67, "highest_NQR_line_MHz": 0.744}, "Sc": {"Vzz_1e21_V_per_m2": -3.25, "asymmetry": 0.38, "isotope": "45Sc", "quadrupole_coupling_size_MHz": 17.3, "highest_NQR_line_MHz": 3.64}, "Ga1": {"Vzz_1e21_V_per_m2": -5.68, "asymmetry": 0.26, "Vzz_axis": "along a", "isotope": "69Ga", "quadrupole_coupling_size_MHz": 23.5, "highest_NQR_line_MHz": 11.9}, "Ga2": {"Vzz_1e21_V_per_m2": -5.26, "asymmetry": 0.32, "Vzz_axis": "towards a neighbouring Sc", "isotope": "69Ga", "quadrupole_coupling_size_MHz": 21.7, "highest_NQR_line_MHz": 11.1}}}, "structure": {"cell": {"a": 4.21, "b": 6.971, "c": 12.438}, "sites": [["Ca", "2a", 0, 0, 0], ["Sc", "4j", 0.5, 0, 0.3783], ["Ga", "4h", 0, 0.1789, 0.5], ["Ga", "8l", 0, 0.3051, 0.3099]], "relaxed_in": "r²SCAN", "starting_structure": "a calculated one from the Alexandria database"}, "ground_state": {"method": "r²SCAN", "program": "dft", "energy_above_hull_meV_per_atom": 48, "magnetic_order": "none"}, "notes_on_the_results": {"notes": ["By Löwdin's projections, Ga1's p orbital along the axis of Vzz holds 1.02 electrons, and the two across it 0.79 each on average; Ga2's p orbital along the axis of Vzz holds 0.82 electrons, and the two across it 0.73 each on average. These counts move charge from anions to cations, so they compare only between sites with like neighbours, and to about 0.03 electron. In our tests such counts followed large changes of a gradient, but not always those of about 10%.", "At Ca and Sc, a coarser mesh of k-points may change the gradient by up to a quarter, or by 0.04 × 10²¹ V/m² where it is small."]}, "run_times": {"this_property": ["r²SCAN single point with electric field gradients, 2 runs (9 atoms): 14 s (1,080 k-points) and 18 s (2,304 k-points) on 16 vCPUs.", "r²SCAN single point (9 atoms, 480 k-points): 25 s on 4 vCPUs (Intel Xeon).", "Together these used 10 vCPU-minutes."]}}